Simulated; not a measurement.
{"formula": "La2Ni4IrSn3", "space_group": "P-4m2", "property": "electric field gradients and quadrupole couplings", "method": {"name": "r²SCAN", "program": "our DFT code", "known_error": "These runs use our DFT code's usual PAW data, as the ground state did."}, "notes": ["The gradients are for atoms at rest. Vzz is the tensor's principal value of largest size. A coupling is the size of eQVzz/h, for the isotope's tabulated quadrupole moment Q (Stone, IAEA, INDC(NDS)-0833, 2021). A site's number counts its element's sites in the structure's order.", "Spin–orbit coupling is left out, which can move the gradients at and beside Ir and Sn. In our tests it moved some heavy elements' by next to nothing, and Bi's in Bi₂Se₃ by over half.", "The gradients are those of the magnetic state, whose order, uneven filling of the orbitals or slight distortion can give a site a gradient or an asymmetry that the structure's symmetry forbids. Where it makes a site's atoms differ, the largest is given. An NQR line leaves out the hyperfine field of that order, which would split it.", "The remaining notes are on the crystal's structure and ground state.", "The magnetic orders were compared without spin–orbit coupling, which is strong on Ir, and can change which is lowest."], "caution": "The crystal's structure or ground state is in some doubt; see the notes after the results.", "structure": {"cell": {"a": 4.335, "c": 10.357}, "sites": [["La", "2g", 0, 0.5, 0.2555], ["Ni", "1a", 0, 0, 0], ["Ni", "1b", 0.5, 0.5, 0], ["Ni", "2g", 0, 0.5, 0.6264], ["Ir", "1c", 0.5, 0.5, 0.5], ["Sn", "1d", 0, 0, 0.5], ["Sn", "2g", 0, 0.5, 0.8747]], "relaxed_in": "r²SCAN", "starting_structure": "a calculated one from the Alexandria database"}, "values": {"sites": {"La": {"Vzz_1e21_V_per_m2": -0.9, "asymmetry": 0.12, "isotope": "139La", "quadrupole_coupling_size_MHz": 4.5, "highest_NQR_line_MHz": 0.963}, "Ni1": {"Vzz_1e21_V_per_m2": -0.34, "asymmetry": 0.0, "isotope": "61Ni", "quadrupole_coupling_size_MHz": 1.34, "highest_NQR_line_MHz": 0.67}, "Ni2": {"Vzz_1e21_V_per_m2": -0.05, "asymmetry": 0.0, "isotope": "61Ni", "quadrupole_coupling_size_MHz": 0.188, "highest_NQR_line_MHz": 0.094}, "Ni3": {"Vzz_1e21_V_per_m2": 1.52, "asymmetry": 0.08, "isotope": "61Ni", "quadrupole_coupling_size_MHz": 5.95, "highest_NQR_line_MHz": 2.98}, "Ir": {"Vzz_1e21_V_per_m2": 2.9, "asymmetry": 0.0, "Vzz_axis": "along c", "isotope": "191Ir", "quadrupole_coupling_size_MHz": 57.3, "highest_NQR_line_MHz": 28.7}, "Sn1": {"Vzz_1e21_V_per_m2": -8.87, "asymmetry": 0.0}, "Sn2": {"Vzz_1e21_V_per_m2": 1.84, "asymmetry": 0.23}}}, "ground_state": {"method": "r²SCAN", "program": "our DFT code", "energy_above_hull_meV_per_atom": 102, "magnetic_order": "ferromagnetic", "kind_of_order_is_decided_in_this_method": false}, "notes_on_the_results": {"notes": ["By Löwdin's projections in our DFT code, Ir's d orbitals hold 8.10 electrons, and dxy + dx²−y² − (dxz + dyz)/2 − dz² is −0.05, with z along the axis of Vzz. These counts move charge from anions to cations, so they compare only between sites with like neighbours, and to about 0.03 electron. A positive imbalance makes Vzz more positive, but uneven p orbitals, which aren't counted, often outweigh it.", "The gradient at Ir is less sure than the known error says.", "The gradient at Ni1, Ni2 and Ni3 is less sure than the known error says. In our repeats of gradients over 0.3 × 10²¹ V/m² that passed our other checks, our DFT code's and VASP's sizes differed by over a quarter at 17 of 48 sites of Ni, against 4% of the sites of most other elements.", "At La, Ni1, Ni2, Ni3, Sn1 and Sn2, a coarser mesh of k-points may change the gradient by up to a quarter, or by 0.04 × 10²¹ V/m² where it is small.", "The remaining notes are on the crystal's structure and ground state.", "The magnetic order is undecided, since the lowest states are too close to rank with confidence. DFT often gives a metal weak moments that the real one lacks, so this one's may not be real."]}, "run_times": {"this_property": ["Our DFT code, r²SCAN single point with electric field gradients (10 atoms, 2,000 k-points, spin-polarised): 5.9 min on 16 vCPUs (Intel Xeon).", "Our DFT code, r²SCAN single point with electric field gradients on a coarser k-mesh as a check (10 atoms, 968 k-points, spin-polarised): 7.9 min on 4 vCPUs (Intel Xeon).", "Our DFT code, r²SCAN single point (10 atoms, 512 k-points, spin-polarised): 42 s on 16 vCPUs (AMD EPYC).", "Together these used 2.3 vCPU-hours."]}}